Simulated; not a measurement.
{"pair": "Co–As", "atomic_numbers": [27, 33], "series": ["Short-range repulsion between Co and another atom", "Short-range repulsion between As and another atom"], "about": "The energy of two neutral atoms as they're pushed together, over that of the separate atoms in the same method. It sets how an ion scatters and slows in plasma etching, sputtering and implantation. Each value is that of the lowest electronic state found with the nuclei at rest. A real collision can be too fast to stay in that state, and can eject electrons, and in a solid the neighbours change the last few eV.", "method": "All-electron calculations in PySCF, spin-unrestricted, with scalar relativity (spin-free X2C), Gaussian nuclei, density fitting and no spin–orbit coupling. The basis is Dyall's uncontracted all-electron triple-zeta one, to which we added even-tempered diffuse functions, and d and f functions in its gaps. It has no counterpoise correction. Of the functionals, r²SCAN is the main one, and only ωB97M-V has a term for dispersion.", "search": "At each distance r²SCAN searched the spins and the numbers of filled σ, π, δ and φ orbitals, in the like double-zeta basis, with real orbitals and the symmetry C2v. It moved one electron at a time, tried the neighbouring distances' configurations and orbitals, and tried opposite spins on the two atoms. The other methods ranked up to twelve of its configurations within 2 eV of its lowest, in that basis. Its own lowest few and each of theirs were then run in the triple-zeta basis, where each method gives its lowest. They all start from r²SCAN's orbitals, so they can miss a state that it puts higher or lacks, as where Hartree–Fock would part the two spins further, or slide into another of the same symmetry. No solution's stability was tested, so one may be a saddle point, and too high. For each free atom, up to eight within 2 eV were run in every method. A d-block atom was also run from every high-spin filling of its s and d orbitals, and of their hybrids. Under about 100 eV, Hartree–Fock then made a like search of its own for the pair, and gives the lower of its two results. MP2 and CCSD(T) weren't run on that search's states.", "correlated_methods": "CCSD(T) is unrestricted MP2 in the triple-zeta basis, plus the difference between CCSD(T) and MP2 in the double-zeta one, without its highest empty orbitals. For the pair it's the lowest over the configurations that are lowest in r²SCAN, ωB97M-V or MP2. A run with an amplitude over 0.6 has broken down, and isn't counted, for the pair or for an atom. CCSD(T) also needs the same Hartree–Fock determinant in both bases. So under 100 eV it isn't given where a jump in the difference between their MP2 correlation energies suggests otherwise, as at about 0.2% of points. MP2 and CCSD(T) correlate the outer 30 of the 60 electrons, and are given only at distances where a gap still lies between those and the rest. In MP2 tests of four heavy pairs that freeze shallow shells, that raised the repulsion by up to 4% at 20 to 110 eV, and by up to 16% at a few eV.", "formulas": "ZBL, Kr–C and Molière aren't calculations of this pair. They're the general screened Coulomb formulas that simulators of sputtering and implantation use, with the last two on Firsov's screening length, as in SDTrimSP's manual (Mutzke et al., report IPP 2019-02).", "numerical_checks": "A sample of 89 pairs was searched again, about twice as widely. Atoms with open d shells are the hardest to search, and there is one such atom in 39 of those pairs, and two in 14. Of the sample's 1845 distances, the second search was over 0.05 eV lower at 5 (at worst by 0.08 eV, for Mg–La at 2.2 Å, or 4% of its energy of 2.11 eV), and the first at 4 (at worst by 0.12 eV, for Br–Zr at 2 Å, or 7.1% of its energy of -1.67 eV). At 24 test geometries of 12 pairs, a much finer grid, exact integrals on the same density, and dropping fewer nearly dependent functions each moved r²SCAN's repulsion by at most 0.004 eV, and at most 0.7%.", "lab_check": "This sort of pair hasn't been checked against measurements, which we have only for pairs of noble gases. Pairs of noble gases missed our check against 26 curves of 14 pairs, which were fitted to the scattering of fast beams between 1954 and 1974, and mostly come from one review (Leonas, Sov. Phys. Usp. 15, 266 (1973)). At the middles of those curves, from 0.4 to 78 eV, r²SCAN's closest approach is off by a mean 5.4% (the mark was 5%, the signed mean is +3.7% and the worst 13%), CCSD(T)'s by 5.4% and the ZBL formula's by 9.7%. In its changes between pairs, of a mean 0.61 Å, r²SCAN is off by 21% (the mark was a third), with the right sign in 219 of the 222 over 0.1 Å.", "doubts": ["CCSD(T) puts the free Co atom's configuration that is lowest in r²SCAN 0.7 eV over another. So the two methods' curves end in unlike atoms, and r²SCAN's last few eV are less sure, as are the formulas' errors against them.", "Some of these results are doubtful; see the notes after them."], "free_atoms_in_r²SCAN": {"Co": {"spin": 3, "highest_filled_level_eV": -4.22}, "As": {"spin": 3, "highest_filled_level_eV": -6.31}}, "energies_eV": [{"distance_Å": 0.25, "r²SCAN": 9243.3, "LDA": 9222.5, "PBE0": 9238.6, "ωB97M-V": 9243.5, "Hartree–Fock": 9251.1, "MP2": 9249.7, "CCSD(T)": 9249.7, "ZBL": 9438.9, "Kr–C": 9384.7, "Molière": 9363.2}, {"distance_Å": 0.3, "r²SCAN": 6045.9, "LDA": 6028.6, "PBE0": 6041.9, "ωB97M-V": 6046.2, "Hartree–Fock": 6051.2, "ZBL": 6130.6, "Kr–C": 6146.4, "Molière": 6341.0}, {"distance_Å": 0.35, "r²SCAN": 4100.7, "LDA": 4087.3, "PBE0": 4097.7, "ωB97M-V": 4101.4, "Hartree–Fock": 4105.5, "ZBL": 4155.5, "Kr–C": 4191.3, "Molière": 4494.6}, {"distance_Å": 0.4, "r²SCAN": 2765.3, "LDA": 2755.2, "PBE0": 2763.2, "ωB97M-V": 2766.0, "Hartree–Fock": 2767.5, "ZBL": 2912.2, "Kr–C": 2947.3, "Molière": 3290.2}, {"distance_Å": 0.45, "r²SCAN": 1927.2, "LDA": 1919.0, "PBE0": 1925.6, "ωB97M-V": 1927.9, "Hartree–Fock": 1928.6, "ZBL": 2096.4, "Kr–C": 2124.3, "Molière": 2465.3}, {"distance_Å": 0.5, "r²SCAN": 1389.6, "LDA": 1383.0, "PBE0": 1388.6, "ωB97M-V": 1390.8, "Hartree–Fock": 1391.5, "ZBL": 1542.7, "Kr–C": 1562.7, "Molière": 1879.4}, {"distance_Å": 0.6, "r²SCAN": 780.0, "LDA": 774.4, "PBE0": 780.1, "ωB97M-V": 781.7, "Hartree–Fock": 786.3, "ZBL": 879.7, "Kr–C": 888.4, "Molière": 1132.8}, {"distance_Å": 0.7, "r²SCAN": 458.5, "LDA": 453.8, "PBE0": 458.9, "ωB97M-V": 460.2, "Hartree–Fock": 465.2, "ZBL": 528.6, "Kr–C": 531.8, "Molière": 705.9}, {"distance_Å": 0.8, "r²SCAN": 273.2, "LDA": 269.1, "PBE0": 273.5, "ωB97M-V": 274.1, "Hartree–Fock": 279.4, "MP2": 273.2, "CCSD(T)": 274.2, "ZBL": 330.1, "Kr–C": 330.9, "Molière": 449.9}, {"distance_Å": 0.9, "r²SCAN": 164.0, "LDA": 160.3, "PBE0": 164.6, "ωB97M-V": 165.1, "Hartree–Fock": 170.1, "MP2": 164.0, "CCSD(T)": 165.2, "ZBL": 212.4, "Kr–C": 212.1, "Molière": 291.5}, {"distance_Å": 1.0, "r²SCAN": 97.32, "LDA": 94.01, "PBE0": 98.25, "ωB97M-V": 98.8, "Hartree–Fock": 104.4, "MP2": 95.29, "CCSD(T)": 98.43, "ZBL": 140.1, "Kr–C": 139.1, "Molière": 191.3}, {"distance_Å": 1.1, "r²SCAN": 58.7, "LDA": 55.54, "PBE0": 59.59, "ωB97M-V": 59.94, "Hartree–Fock": 65.88, "MP2": 56.25, "CCSD(T)": 59.6, "ZBL": 94.32, "Kr–C": 92.78, "Molière": 126.9}, {"distance_Å": 1.2, "r²SCAN": 35.45, "LDA": 32.36, "PBE0": 36.33, "ωB97M-V": 36.69, "Hartree–Fock": 42.1, "MP2": 32.59, "CCSD(T)": 36.12, "ZBL": 64.69, "Kr–C": 62.73, "Molière": 84.82}, {"distance_Å": 1.3, "r²SCAN": 21.0, "LDA": 17.93, "PBE0": 21.94, "ωB97M-V": 22.19, "Hartree–Fock": 27.51, "MP2": 17.96, "CCSD(T)": 21.55, "ZBL": 45.1, "Kr–C": 42.87, "Molière": 57.1}, {"distance_Å": 1.4, "r²SCAN": 11.94, "LDA": 9.002, "PBE0": 12.91, "ωB97M-V": 13.12, "Hartree–Fock": 18.42, "MP2": 8.858, "CCSD(T)": 12.5, "ZBL": 31.93, "Kr–C": 29.55, "Molière": 38.67}, {"distance_Å": 1.5, "r²SCAN": 6.291, "LDA": 3.461, "PBE0": 7.281, "ωB97M-V": 7.476, "Hartree–Fock": 12.64, "MP2": 3.198, "CCSD(T)": 6.841, "ZBL": 22.92, "Kr–C": 20.5, "Molière": 26.33}, {"distance_Å": 1.6, "r²SCAN": 2.742, "LDA": 0.079, "PBE0": 3.573, "ωB97M-V": 3.811, "Hartree–Fock": 8.597, "MP2": -0.236, "CCSD(T)": 3.342, "ZBL": 16.66, "Kr–C": 14.31, "Molière": 18.0}, {"distance_Å": 1.8, "r²SCAN": -0.971, "LDA": -2.971, "PBE0": -0.184, "ωB97M-V": 0.072, "Hartree–Fock": 3.887, "MP2": -3.271, "CCSD(T)": 0.058, "ZBL": 9.116, "Kr–C": 7.065, "Molière": 8.513}, {"distance_Å": 2.0, "r²SCAN": -2.196, "LDA": -3.662, "PBE0": -1.504, "ωB97M-V": -1.201, "Hartree–Fock": 1.758, "MP2": -1.479, "CCSD(T)": -1.219, "ZBL": 5.186, "Kr–C": 3.538, "Molière": 4.076}], "closest_approach": {"about": "The turning point of a head-on collision with that energy in the centre-of-mass frame, by interpolating each method's energies.", "values": [{"energy_eV": 1, "distance_Å": {"r²SCAN": 1.67, "LDA": 1.566, "PBE0": 1.712, "ωB97M-V": 1.727, "MP2": 1.557, "CCSD(T)": 1.72, "ZBL": 2.65, "Kr–C": 2.373, "Molière": 2.389}, "formulas'_errors_in_%_of_r²SCAN's_distance": {"ZBL": 58.7, "Kr–C": 42.1, "Molière": 43.0}, "of_the_methods_but_Hartree–Fock": {"spread_in_%_of_r²SCAN's_distance": 10.2, "against_ZBL": "all stop the atoms closer together"}}, {"energy_eV": 3, "distance_Å": {"r²SCAN": 1.591, "LDA": 1.511, "PBE0": 1.621, "ωB97M-V": 1.63, "Hartree–Fock": 1.865, "MP2": 1.505, "CCSD(T)": 1.614, "ZBL": 2.206, "Kr–C": 2.048, "Molière": 2.084}, "formulas'_errors_in_%_of_r²SCAN's_distance": {"ZBL": 38.6, "Kr–C": 28.7, "Molière": 31.0}, "of_the_methods_but_Hartree–Fock": {"spread_in_%_of_r²SCAN's_distance": 7.9, "against_ZBL": "all stop the atoms closer together"}}, {"energy_eV": 10, "distance_Å": {"r²SCAN": 1.429, "LDA": 1.386, "PBE0": 1.446, "ωB97M-V": 1.45, "Hartree–Fock": 1.561, "MP2": 1.384, "CCSD(T)": 1.438, "ZBL": 1.768, "Kr–C": 1.701, "Molière": 1.757}, "formulas'_errors_in_%_of_r²SCAN's_distance": {"ZBL": 23.7, "Kr–C": 19.0, "Molière": 22.9}, "of_the_methods_but_Hartree–Fock": {"spread_in_%_of_r²SCAN's_distance": 4.6, "against_ZBL": "all stop the atoms closer together"}}, {"energy_eV": 30, "distance_Å": {"r²SCAN": 1.232, "LDA": 1.213, "PBE0": 1.238, "ωB97M-V": 1.24, "Hartree–Fock": 1.279, "MP2": 1.215, "CCSD(T)": 1.236, "ZBL": 1.418, "Kr–C": 1.396, "Molière": 1.466}, "formulas'_errors_in_%_of_r²SCAN's_distance": {"ZBL": 15.1, "Kr–C": 13.3, "Molière": 18.9}, "of_the_methods_but_Hartree–Fock": {"spread_in_%_of_r²SCAN's_distance": 2.2, "against_ZBL": "all stop the atoms closer together"}}, {"energy_eV": 100, "distance_Å": {"r²SCAN": 0.995, "LDA": 0.988, "PBE0": 0.997, "ωB97M-V": 0.998, "Hartree–Fock": 1.009, "MP2": 0.991, "CCSD(T)": 0.997, "ZBL": 1.085, "Kr–C": 1.081, "Molière": 1.159}, "formulas'_errors_in_%_of_r²SCAN's_distance": {"ZBL": 9.1, "Kr–C": 8.7, "Molière": 16.5}, "of_the_methods_but_Hartree–Fock": {"spread_in_%_of_r²SCAN's_distance": 0.9, "against_ZBL": "all stop the atoms closer together"}}, {"energy_eV": 300, "distance_Å": {"r²SCAN": 0.782, "LDA": 0.779, "PBE0": 0.782, "ωB97M-V": 0.782, "Hartree–Fock": 0.786, "ZBL": 0.821, "Kr–C": 0.822, "Molière": 0.893}, "formulas'_errors_in_%_of_r²SCAN's_distance": {"ZBL": 5.0, "Kr–C": 5.1, "Molière": 14.3}, "of_the_methods_but_Hartree–Fock": {"spread_in_%_of_r²SCAN's_distance": 0.4, "against_ZBL": "all stop the atoms closer together"}}, {"energy_eV": 1000, "distance_Å": {"r²SCAN": 0.555, "LDA": 0.554, "PBE0": 0.555, "ωB97M-V": 0.556, "Hartree–Fock": 0.556, "ZBL": 0.576, "Kr–C": 0.578, "Molière": 0.626}, "formulas'_errors_in_%_of_r²SCAN's_distance": {"ZBL": 3.7, "Kr–C": 4.1, "Molière": 12.7}, "of_the_methods_but_Hartree–Fock": {"spread_in_%_of_r²SCAN's_distance": 0.2, "against_ZBL": "all stop the atoms closer together"}}, {"energy_eV": 3000, "distance_Å": {"r²SCAN": 0.3894, "LDA": 0.3889, "PBE0": 0.3893, "ωB97M-V": 0.3894, "Hartree–Fock": 0.3895, "ZBL": 0.3957, "Kr–C": 0.3974, "Molière": 0.4156}, "formulas'_errors_in_%_of_r²SCAN's_distance": {"ZBL": 1.6, "Kr–C": 2.1, "Molière": 6.7}, "of_the_methods_but_Hartree–Fock": {"spread_in_%_of_r²SCAN's_distance": 0.1, "against_ZBL": "all stop the atoms closer together"}}]}, "momentum_transfer_cross_section": {"about": "The classical scattering integral of 1 − cos θ over the impact area, at that energy in the centre-of-mass frame, by our own quadrature. A calculated curve counts only where it's positive, so the pair's attraction is left out. The nuclear stopping is the energy that the moving atom loses to one at rest, integrated over the impact area, and so is that area times half its loss in a head-on collision. It's for the elements' mean masses, and leaves out electronic stopping.", "values": [{"energy_eV": 100, "area_Å²": {"r²SCAN": 3.58, "LDA": 3.53, "PBE0": 3.59, "ωB97M-V": 3.6, "MP2": 3.55, "CCSD(T)": 3.59, "ZBL": 4.36, "Kr–C": 4.31, "Molière": 4.88}, "formulas'_errors_in_%_of_r²SCAN's_area": {"ZBL": 21.6, "Kr–C": 20.4, "Molière": 36.3}, "nuclear_stopping": {"Co on As": {"energy_in_the_laboratory_eV": 179, "eV_Å²": {"r²SCAN": 315.0, "ZBL": 384.0}}, "As on Co": {"energy_in_the_laboratory_eV": 227, "eV_Å²": {"r²SCAN": 401.0, "ZBL": 488.0}}}}, {"energy_eV": 300, "area_Å²": {"r²SCAN": 2.29, "LDA": 2.27, "PBE0": 2.29, "ωB97M-V": 2.29, "ZBL": 2.57, "Kr–C": 2.57, "Molière": 3.01}, "formulas'_errors_in_%_of_r²SCAN's_area": {"ZBL": 12.3, "Kr–C": 12.4, "Molière": 31.7}, "nuclear_stopping": {"Co on As": {"energy_in_the_laboratory_eV": 536, "eV_Å²": {"r²SCAN": 604.0, "ZBL": 679.0}}, "As on Co": {"energy_in_the_laboratory_eV": 681, "eV_Å²": {"r²SCAN": 768.0, "ZBL": 863.0}}}}, {"energy_eV": 1000, "area_Å²": {"r²SCAN": 1.23, "LDA": 1.22, "PBE0": 1.23, "ωB97M-V": 1.23, "ZBL": 1.32, "Kr–C": 1.33, "Molière": 1.57}, "formulas'_errors_in_%_of_r²SCAN's_area": {"ZBL": 7.5, "Kr–C": 8.1, "Molière": 28.1}, "nuclear_stopping": {"Co on As": {"energy_in_the_laboratory_eV": 1787, "eV_Å²": {"r²SCAN": 1080.0, "ZBL": 1160.0}}, "As on Co": {"energy_in_the_laboratory_eV": 2271, "eV_Å²": {"r²SCAN": 1370.0, "ZBL": 1480.0}}}}, {"energy_eV": 3000, "area_Å²": {"r²SCAN": 0.618, "LDA": 0.617, "PBE0": 0.618, "ωB97M-V": 0.618, "ZBL": 0.652, "Kr–C": 0.658, "Molière": 0.749}, "formulas'_errors_in_%_of_r²SCAN's_area": {"ZBL": 5.6, "Kr–C": 6.5, "Molière": 21.2}, "nuclear_stopping": {"Co on As": {"energy_in_the_laboratory_eV": 5360, "eV_Å²": {"r²SCAN": 1630.0, "ZBL": 1720.0}}, "As on Co": {"energy_in_the_laboratory_eV": 6814, "eV_Å²": {"r²SCAN": 2080.0, "ZBL": 2190.0}}}}]}, "electronic_states": {"about": "In r²SCAN. The screening is the energy as a share of the bare nuclei's repulsion. The spin is the excess of electrons with one spin over those with the other, or 2S. Where S² is well over S(S + 1), the determinant mixes several spin states, and its spin needn't be the true ground state's. Other methods' spins are given where their lowest configuration's differs. A dipole is positive if the second atom's end is. The next configuration's energy is over the lowest's, and is given only where one that was run lies within 1 eV. It has to differ in its numbers of σ, π, δ or φ electrons, or of doubly filled orbitals.", "values": [{"distance_Å": 0.25, "screening": 0.18, "electrons": "25 σ, 24 π, 11 δ", "spin": 2, "S²": 2.0, "highest_filled_level_eV": -5.46, "dipole_D": -0.68, "spin_in_other_methods": {"MP2": 0}, "next_configuration_eV": 0.71, "starts_tried": 13}, {"distance_Å": 0.3, "screening": 0.141, "electrons": "26 σ, 24 π, 10 δ", "spin": 2, "S²": 2.0, "highest_filled_level_eV": -5.3, "dipole_D": 0.78, "next_configuration_eV": 0.09, "starts_tried": 15}, {"distance_Å": 0.35, "screening": 0.112, "electrons": "27 σ, 24 π, 9 δ", "spin": 2, "S²": 2.01, "highest_filled_level_eV": -3.44, "dipole_D": 0.48, "next_configuration_eV": 0.83, "starts_tried": 20}, {"distance_Å": 0.4, "screening": 0.0862, "electrons": "27 σ, 24 π, 9 δ", "spin": 2, "S²": 2.0, "highest_filled_level_eV": -2.49, "dipole_D": 0.47, "spin_in_other_methods": {"LDA": 0, "ωB97M-V": 0}, "next_configuration_eV": 0.33, "starts_tried": 19}, {"distance_Å": 0.45, "screening": 0.0676, "electrons": "27 σ, 25 π, 8 δ", "spin": 2, "S²": 2.01, "highest_filled_level_eV": -2.48, "dipole_D": 2.98, "spin_in_other_methods": {"LDA": 0, "PBE0": 0, "ωB97M-V": 0}, "next_configuration_eV": 0.05, "starts_tried": 16}, {"distance_Å": 0.5, "screening": 0.0542, "electrons": "27 σ, 25 π, 8 δ", "spin": 2, "S²": 2.01, "highest_filled_level_eV": -2.87, "dipole_D": 2.69, "next_configuration_eV": 0.19, "starts_tried": 21}, {"distance_Å": 0.6, "screening": 0.0365, "electrons": "26 σ, 26 π, 8 δ", "spin": 2, "S²": 2.01, "highest_filled_level_eV": -4.57, "dipole_D": 2.1, "starts_tried": 13}, {"distance_Å": 0.7, "screening": 0.025, "electrons": "25 σ, 27 π, 8 δ", "spin": 2, "S²": 2.01, "highest_filled_level_eV": -5.09, "dipole_D": 0.95, "next_configuration_eV": 0.79, "starts_tried": 12}, {"distance_Å": 0.8, "screening": 0.017, "electrons": "24 σ, 28 π, 8 δ", "spin": 0, "S²": 0.0, "highest_filled_level_eV": -5.52, "dipole_D": -1.33, "next_configuration_eV": 0.1, "starts_tried": 10}, {"distance_Å": 0.9, "screening": 0.0115, "electrons": "25 σ, 27 π, 8 δ", "spin": 2, "S²": 2.01, "highest_filled_level_eV": -4.76, "dipole_D": -0.83, "spin_in_other_methods": {"MP2": 4}, "next_configuration_eV": 0.04, "starts_tried": 17}, {"distance_Å": 1.0, "screening": 0.00758, "electrons": "26 σ, 26 π, 8 δ", "spin": 2, "S²": 2.25, "highest_filled_level_eV": -4.87, "dipole_D": -0.41, "spin_in_other_methods": {"Hartree–Fock": 4, "MP2": 0}, "next_configuration_eV": 0.83, "starts_tried": 17}, {"distance_Å": 1.1, "screening": 0.00503, "electrons": "27 σ, 25 π, 8 δ", "spin": 2, "S²": 2.01, "highest_filled_level_eV": -4.46, "dipole_D": 1.14, "spin_in_other_methods": {"Hartree–Fock": 4}, "next_configuration_eV": 0.03, "starts_tried": 18}, {"distance_Å": 1.2, "screening": 0.00332, "electrons": "27 σ, 25 π, 8 δ", "spin": 2, "S²": 2.01, "highest_filled_level_eV": -4.18, "dipole_D": 0.42, "spin_in_other_methods": {"LDA": 0, "Hartree–Fock": 4, "MP2": 0, "CCSD(T)": 0}, "next_configuration_eV": 0.14, "starts_tried": 36}, {"distance_Å": 1.3, "screening": 0.00213, "electrons": "28 σ, 24 π, 8 δ", "spin": 0, "S²": 0.0, "highest_filled_level_eV": -4.64, "dipole_D": 0.28, "spin_in_other_methods": {"Hartree–Fock": 4}, "next_configuration_eV": 0.32, "starts_tried": 31}, {"distance_Å": 1.4, "screening": 0.0013, "electrons": "28 σ, 24 π, 8 δ", "spin": 0, "S²": 0.0, "highest_filled_level_eV": -4.8, "dipole_D": -0.23, "spin_in_other_methods": {"Hartree–Fock": 4}, "next_configuration_eV": 0.44, "starts_tried": 30}, {"distance_Å": 1.5, "screening": 0.000735, "electrons": "28 σ, 24 π, 8 δ", "spin": 0, "S²": 0.0, "highest_filled_level_eV": -4.67, "dipole_D": -0.62, "spin_in_other_methods": {"Hartree–Fock": 4}, "next_configuration_eV": 0.2, "starts_tried": 39}, {"distance_Å": 1.6, "screening": 0.000342, "electrons": "28 σ, 25 π, 7 δ", "spin": 2, "S²": 2.1, "highest_filled_level_eV": -4.86, "dipole_D": -1.33, "spin_in_other_methods": {"LDA": 0, "MP2": 0, "CCSD(T)": 0}, "next_configuration_eV": 0.07, "starts_tried": 51}, {"distance_Å": 1.8, "screening": -0.000136, "electrons": "28 σ, 25 π, 7 δ", "spin": 2, "S²": 2.31, "highest_filled_level_eV": -4.9, "dipole_D": -1.89, "spin_in_other_methods": {"LDA": 0, "MP2": 0, "CCSD(T)": 0}, "next_configuration_eV": 0.07, "starts_tried": 41}, {"distance_Å": 2.0, "screening": -0.000342, "electrons": "27 σ, 26 π, 7 δ", "spin": 4, "S²": 6.06, "highest_filled_level_eV": -5.07, "dipole_D": -3.03, "spin_in_other_methods": {"LDA": 2, "ωB97M-V": 2, "Hartree–Fock": 2, "CCSD(T)": 2}, "next_configuration_eV": 0.03, "starts_tried": 42}]}, "convergence_with_the_basis": [{"distance_Å": 0.4, "r²SCAN_eV": {"double_zeta": 2804.3, "triple_zeta": 2765.3, "quadruple_zeta": 2762.8}, "triple_over_quadruple_in_%": 0.1}, {"distance_Å": 0.8, "r²SCAN_eV": {"double_zeta": 275.8, "triple_zeta": 273.2, "quadruple_zeta": 272.8}, "triple_over_quadruple_in_%": 0.1}, {"distance_Å": 1.2, "r²SCAN_eV": {"double_zeta": 35.76, "triple_zeta": 35.45, "quadruple_zeta": 35.38}, "triple_over_quadruple_in_%": 0.2}, {"distance_Å": 1.6, "r²SCAN_eV": {"double_zeta": 2.779, "triple_zeta": 2.742, "quadruple_zeta": 2.743}, "triple_over_quadruple_in_%": 0.0}], "against_VASP": {"about": "How close VASP's PAW files can come. These are other runs than those above: r²SCAN without spin and with Fermi smearing of 0.3 eV, for the pair and its atoms, so that both codes treat spin and occupations alike. The values are free energies. VASP had its PBE-made files, a cubic box of 11 Å and the stated cutoff. Its error is against PySCF with all electrons, and includes those of its frozen cores, its overlapping spheres, its cutoff and its box, and that of PySCF's basis. The box's reached 3.5% in tests with Cs, at 3 eV. VASP's error is given as a percentage only where the all-electron repulsion is over 3 eV. A null is a run that didn't converge or finish, as VASP's may not where its spheres overlap far.", "values": [{"distance_Å": 0.9, "all_electrons_eV": 161.1, "VASP_eV": {"Co and As at 400 eV": 67.5, "Co_pv and As_d at 400 eV": 166.6, "Co_sv_GW and As_sv_GW at 900 eV": 171.1}, "error_in_%": {"Co and As at 400 eV": -58.1, "Co_pv and As_d at 400 eV": 3.4, "Co_sv_GW and As_sv_GW at 900 eV": 6.2}}, {"distance_Å": 1.0, "all_electrons_eV": 94.78, "VASP_eV": {"Co and As at 400 eV": 43.78, "Co_pv and As_d at 400 eV": 83.28, "Co_sv_GW and As_sv_GW at 900 eV": 91.86}, "error_in_%": {"Co and As at 400 eV": -53.8, "Co_pv and As_d at 400 eV": -12.1, "Co_sv_GW and As_sv_GW at 900 eV": -3.1}}, {"distance_Å": 1.1, "all_electrons_eV": 55.8, "VASP_eV": {"Co and As at 400 eV": 29.51, "Co_pv and As_d at 400 eV": 41.66, "Co_sv_GW and As_sv_GW at 900 eV": 52.3}, "error_in_%": {"Co and As at 400 eV": -47.1, "Co_pv and As_d at 400 eV": -25.3, "Co_sv_GW and As_sv_GW at 900 eV": -6.3}}, {"distance_Å": 1.2, "all_electrons_eV": 32.51, "VASP_eV": {"Co and As at 400 eV": 20.05, "Co_pv and As_d at 400 eV": 21.96, "Co_sv_GW and As_sv_GW at 900 eV": 30.76}, "error_in_%": {"Co and As at 400 eV": -38.3, "Co_pv and As_d at 400 eV": -32.5, "Co_sv_GW and As_sv_GW at 900 eV": -5.4}}, {"distance_Å": 1.3, "all_electrons_eV": 18.12, "VASP_eV": {"Co and As at 400 eV": 12.81, "Co_pv and As_d at 400 eV": 12.26, "Co_sv_GW and As_sv_GW at 900 eV": 17.6}, "error_in_%": {"Co and As at 400 eV": -29.3, "Co_pv and As_d at 400 eV": -32.3, "Co_sv_GW and As_sv_GW at 900 eV": -2.9}}, {"distance_Å": 1.4, "all_electrons_eV": 9.094, "VASP_eV": {"Co and As at 400 eV": 7.079, "Co_pv and As_d at 400 eV": 6.678, "Co_sv_GW and As_sv_GW at 900 eV": 9.037}, "error_in_%": {"Co and As at 400 eV": -22.2, "Co_pv and As_d at 400 eV": -26.6, "Co_sv_GW and As_sv_GW at 900 eV": -0.6}}, {"distance_Å": 1.5, "all_electrons_eV": 3.408, "VASP_eV": {"Co and As at 400 eV": 2.778, "Co_pv and As_d at 400 eV": 2.883, "Co_sv_GW and As_sv_GW at 900 eV": 3.458}, "error_in_%": {"Co and As at 400 eV": -18.5, "Co_pv and As_d at 400 eV": -15.4, "Co_sv_GW and As_sv_GW at 900 eV": 1.5}}, {"distance_Å": 1.6, "all_electrons_eV": -0.132, "VASP_eV": {"Co and As at 400 eV": -0.26, "Co_pv and As_d at 400 eV": 0.071, "Co_sv_GW and As_sv_GW at 900 eV": -0.08}}, {"distance_Å": 1.8, "all_electrons_eV": -3.492, "VASP_eV": {"Co and As at 400 eV": -3.466, "Co_pv and As_d at 400 eV": -3.299, "Co_sv_GW and As_sv_GW at 900 eV": -3.464}}, {"distance_Å": 2.0, "all_electrons_eV": -4.338, "VASP_eV": {"Co and As at 400 eV": -4.319, "Co_pv and As_d at 400 eV": -4.289, "Co_sv_GW and As_sv_GW at 900 eV": -4.316}}, {"distance_Å": 2.2, "all_electrons_eV": -4.152, "VASP_eV": {"Co and As at 400 eV": -4.13, "Co_pv and As_d at 400 eV": -4.125, "Co_sv_GW and As_sv_GW at 900 eV": -4.132}}]}, "notes_on_the_results": {"doubts": ["At 1 Å a coupled-cluster amplitude is over 0.25, so one determinant describes the pair poorly, and MP2 and CCSD(T) are less sure there.", "At 1.3, 1.4, 1.5, 1.6, 1.8 Å MP2 is over 1.5 eV and over 10% from CCSD(T), so its second order isn't enough there."]}, "run_times": ["a free atom's levels in PySCF, in r²SCAN and then Hartree–Fock, to choose its frozen core, 2 runs (1 atoms): 3 to 7 s each on 16 vCPUs (AMD EPYC, Intel Xeon).", "all-electron runs of a free atom in PySCF: a search of its configurations in r²SCAN, and then LDA, PBE0, ωB97M-V, Hartree–Fock, MP2 and CCSD(T), 2 runs (1 atoms): 27 to 205 s each on 16 vCPUs (AMD EPYC, Intel Xeon).", "all-electron runs of the pair at each distance in PySCF: a search of its configurations in r²SCAN, and then LDA, PBE0, ωB97M-V, Hartree–Fock, MP2 and CCSD(T) (2 atoms): 3,788 s on 32 vCPUs (AMD EPYC).", "a search of the pair's configurations, in all-electron Hartree–Fock in PySCF (2 atoms): 1,621 s on 16 vCPUs (AMD EPYC).", "all-electron runs of a free atom in PySCF, from each high-spin filling of its s and d orbitals: r²SCAN, LDA, PBE0, ωB97M-V, Hartree–Fock, MP2 and CCSD(T) (1 atoms): 135 s on 16 vCPUs (Intel Xeon).", "all-electron r²SCAN single points without spin in PySCF, of the pair and its atoms (2 atoms): 162 s on 16 vCPUs (AMD EPYC)."]}